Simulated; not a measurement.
{"material": "amorphous Ge₀.₆Hf₀.₄O₂ on GaN", "family": "amorphous insulators on GaN and silicon carbide", "design": {"channel": "GaN", "host": "Ge", "guest": "Hf", "share": 0.4, "nitrogen": 0}, "what": "one periodic stack of amorphous Ge₀.₆Hf₀.₄O₂ and GaN(0001), with two interfaces", "formula": "Ga120Hf15Ge23H18N120O85", "method": "Quenched from the melt with the learned potential PET-MAD, and partly relaxed in r²SCAN with the channel's inner planes held. The barriers use this stack's line-up, HSE06 edges for the channel, and dielectric-dependent PBE0 edges for the vibrating glass. The channel is two mirrored halves, whose backs are capped with hydrogen and face each other across a gap.", "check_against_measurements": {"summary": "Barriers for holes were compared with 18 photoemission values from three groups, mostly of simple oxides on GaN. A change of insulator within one group's values was 0.63 eV off, against 1.03 eV for predicting no change, but among the metal oxides alone it was hardly better than predicting no change. Barriers for electrons failed the same check (1.6 eV off, no better than no change), and oxynitrides, the interface's own dipole and the other properties are unchecked.", "properties": {"barrier for holes": {"bar": "missed, with an error in a change of 0.63 eV, where 0.5 was allowed and predicting no change gives 1.03", "least_change_taken_as_resolved": "0.65 eV"}}, "failed": {"barrier for electrons": "an error in a change of 1.63 eV, against a bar of 0.50 and 1.60 for predicting no change"}}, "known_limit": "Against 12 measured cases on GaN and SiC, ten of this method's conduction edges were within about 0.8 eV, as often high as low. MgO's was about 3 eV too low, and that of an oxide of Al and Ti 1.5 eV too high. So a change in the barrier for electrons between insulators was no better than predicting none.", "caveats": ["By our own rule, a cell is partly crystallised if its cations' strongest Bragg peak is over half a perfect crystal's. Glassy ones have 0.15 to 0.4 of it, and some lie between.", "The hybrid's gaps of these glasses can miss those of real films by about 2 eV either way. Silica's is 9.9 eV against a measured 8.9 (Afanas'ev and Stesmans, 2000), and MgO's barriers on GaN are 2.3 eV for holes and 0.1 for electrons, against a measured 1.2 and 2.8 (Supardan and colleagues, 2019)."], "quench_ps": 13.8, "partly_crystallised": false, "strongest_bragg_peak_of_the_cations": 0.225, "barriers_ev": {"electrons": 1.293, "holes": 1.417}, "r2scan_gap_at_one_k_point_ev": 2.321, "largest_force_left_ev_angstrom": 0.082, "structure_from_learned_potential": {"lattice_angstrom": [[9.567, 5.524, 0.0], [-9.567, 5.524, 0.0], [0.0, 0.0, 46.583]], "sites_fractional": [["Ga", 0.0116, 0.4991, 0.6002], ["Ga", 0.165, 0.8391, 0.6028], ["Ga", 0.9992, 0.0023, 0.6063], ["Ga", 0.1649, 0.3352, 0.6072], ["Ga", 0.3315, 0.671, 0.602], ["Ga", 0.333, 0.1649, 0.6002], ["Ga", 0.4992, 0.5001, 0.601], ["Ga", 0.6607, 0.8277, 0.6033], ["Ga", 0.5035, 0.9978, 0.6007], ["Ga", 0.6698, 0.3357, 0.5995], ["Ga", 0.8344, 0.6693, 0.6034], ["Ga", 0.8334, 0.17, 0.6006], ["N", 0.167, 0.6743, 0.5882], ["N", 0.3367, 0.9993, 0.5885], ["N", 0.1654, 0.1643, 0.5895], ["N", 0.3301, 0.5004, 0.5901], ["N", 0.5026, 0.833, 0.5871], ["N", 0.5009, 0.333, 0.5877], ["N", 0.6659, 0.6656, 0.5883], ["N", 0.8292, 0.9984, 0.5908], ["N", 0.668, 0.1694, 0.5873], ["N", 0.8401, 0.5024, 0.59], ["N", 0.9978, 0.8371, 0.589], ["N", 0.9999, 0.326, 0.5867], ["Ga", 0.1673, 0.6687, 0.5465], ["Ga", 0.3334, 0.9993, 0.5464], ["Ga", 0.165, 0.1661, 0.5476], ["Ga", 0.3315, 0.4991, 0.5475], ["Ga", 0.5009, 0.833, 0.5461], ["Ga", 0.4996, 0.3332, 0.5459], ["Ga", 0.6668, 0.667, 0.5467], ["Ga", 0.8331, 0.9991, 0.5476], ["Ga", 0.6671, 0.1667, 0.5457], ["Ga", 0.835, 0.5015, 0.5469], ["Ga", 0.9997, 0.8346, 0.5473], ["Ga", 0.0006, 0.3318, 0.5459], ["N", 0.0, 0.5, 0.5328], ["N", 0.1667, 0.8333, 0.5328], ["N", 0.0, 0.0, 0.5328], ["N", 0.1667, 0.3333, 0.5328], ["N", 0.3333, 0.6667, 0.5328], ["N", 0.3333, 0.1667, 0.5328], ["N", 0.5, 0.5, 0.5328], ["N", 0.6667, 0.8333, 0.5328], ["N", 0.5, 0.0, 0.5328], ["N", 0.6667, 0.3333, 0.5328], ["N", 0.8333, 0.6667, 0.5328], ["N", 0.8333, 0.1667, 0.5328], ["Ga", 0.0, 0.5, 0.4908], ["Ga", 0.1667, 0.8333, 0.4908], ["Ga", 0.0, 0.0, 0.4908], ["Ga", 0.1667, 0.3333, 0.4908], ["Ga", 0.3333, 0.6667, 0.4908], ["Ga", 0.3333, 0.1667, 0.4908], ["Ga", 0.5, 0.5, 0.4908], ["Ga", 0.6667, 0.8333, 0.4908], ["Ga", 0.5, 0.0, 0.4908], ["Ga", 0.6667, 0.3333, 0.4908], ["Ga", 0.8333, 0.6667, 0.4908], ["Ga", 0.8333, 0.1667, 0.4908], ["N", 0.1667, 0.6667, 0.4771], ["N", 0.3333, 1.0, 0.4771], ["N", 0.1667, 0.1667, 0.4771], ["N", 0.3333, 0.5, 0.4771], ["N", 0.5, 0.8333, 0.4771], ["N", 0.5, 0.3333, 0.4771], ["N", 0.6667, 0.6667, 0.4771], ["N", 0.8333, 1.0, 0.4771], ["N", 0.6667, 0.1667, 0.4771], ["N", 0.8333, 0.5, 0.4771], ["N", 0.0, 0.8333, 0.4771], ["N", 1.0, 0.3333, 0.4771], ["Ga", 0.1667, 0.6667, 0.4351], ["Ga", 0.3333, 1.0, 0.4351], ["Ga", 0.1667, 0.1667, 0.4351], ["Ga", 0.3333, 0.5, 0.4351], ["Ga", 0.5, 0.8333, 0.4351], ["Ga", 0.5, 0.3333, 0.4351], ["Ga", 0.6667, 0.6667, 0.4351], ["Ga", 0.8333, 1.0, 0.4351], ["Ga", 0.6667, 0.1667, 0.4351], ["Ga", 0.8333, 0.5, 0.4351], ["Ga", 0.0, 0.8333, 0.4351], ["Ga", 1.0, 0.3333, 0.4351], ["N", 0.0, 0.5, 0.4213], ["N", 0.1667, 0.8333, 0.4213], ["N", 0.0, 0.0, 0.4213], ["N", 0.1667, 0.3333, 0.4213], ["N", 0.3333, 0.6667, 0.4213], ["N", 0.3333, 0.1667, 0.4213], ["N", 0.5, 0.5, 0.4213], ["N", 0.6667, 0.8333, 0.4213], ["N", 0.5, 0.0, 0.4213], ["N", 0.6667, 0.3333, 0.4213], ["N", 0.8333, 0.6667, 0.4213], ["N", 0.8333, 0.1667, 0.4213], ["Ga", 0.0, 0.5, 0.3793], ["Ga", 0.1667, 0.8333, 0.3793], ["Ga", 0.0, 0.0, 0.3793], ["Ga", 0.1667, 0.3333, 0.3793], ["Ga", 0.3333, 0.6667, 0.3793], ["Ga", 0.3333, 0.1667, 0.3793], ["Ga", 0.5, 0.5, 0.3793], ["Ga", 0.6667, 0.8333, 0.3793], ["Ga", 0.5, 0.0, 0.3793], ["Ga", 0.6667, 0.3333, 0.3793], ["Ga", 0.8333, 0.6667, 0.3793], ["Ga", 0.8333, 0.1667, 0.3793], ["N", 0.1667, 0.6667, 0.3656], ["N", 0.3333, 1.0, 0.3656], ["N", 0.1667, 0.1667, 0.3656], ["N", 0.3333, 0.5, 0.3656], ["N", 0.5, 0.8333, 0.3656], ["N", 0.5, 0.3333, 0.3656], ["N", 0.6667, 0.6667, 0.3656], ["N", 0.8333, 1.0, 0.3656], ["N", 0.6667, 0.1667, 0.3656], ["N", 0.8333, 0.5, 0.3656], ["N", 0.0, 0.8333, 0.3656], ["N", 1.0, 0.3333, 0.3656], ["H", 0.3333, 1.0, 0.3437], ["H", 0.1667, 0.1667, 0.3437], ["H", 0.3333, 0.5, 0.3437], ["H", 0.5, 0.8333, 0.3437], ["H", 0.6667, 0.6667, 0.3437], ["H", 0.6667, 0.1667, 0.3437], ["H", 0.8333, 0.5, 0.3437], ["H", 0.0, 0.8333, 0.3437], ["H", 1.0, 0.3333, 0.3437], ["Ga", 0.9972, 0.4988, 0.9988], ["Ga", 0.1663, 0.8324, 0.9978], ["Ga", 0.0001, 0.9994, 0.0001], ["Ga", 0.1691, 0.3333, 0.0002], ["Ga", 0.3335, 0.6635, 0.9998], ["Ga", 0.3358, 0.165, 0.9992], ["Ga", 0.5039, 0.5032, 0.0012], ["Ga", 0.6669, 0.8365, 0.0033], ["Ga", 0.502, 0.0, 0.0012], ["Ga", 0.669, 0.3321, 0.0011], ["Ga", 0.8331, 0.6686, 0.0016], ["Ga", 0.8443, 0.1706, 0.0008], ["N", 0.1656, 0.6645, 0.0122], ["N", 0.3335, 0.9977, 0.0134], ["N", 0.1701, 0.1668, 0.0131], ["N", 0.335, 0.4991, 0.0142], ["N", 0.4973, 0.8331, 0.0144], ["N", 0.5024, 0.3335, 0.0133], ["N", 0.6677, 0.6694, 0.0156], ["N", 0.836, 0.0006, 0.0148], ["N", 0.6718, 0.1659, 0.0136], ["N", 0.8328, 0.4997, 0.0136], ["N", 0.0029, 0.8326, 0.0139], ["N", 0.0064, 0.34, 0.0145], ["Ga", 0.1663, 0.6663, 0.0547], ["Ga", 0.3325, 0.9991, 0.0553], ["Ga", 0.1674, 0.1669, 0.0553], ["Ga", 0.3333, 0.4999, 0.0558], ["Ga", 0.499, 0.833, 0.0562], ["Ga", 0.5, 0.3332, 0.0556], ["Ga", 0.6669, 0.6667, 0.0566], ["Ga", 0.8344, 0.0004, 0.0563], ["Ga", 0.6677, 0.1664, 0.0558], ["Ga", 0.8338, 0.5, 0.0557], ["Ga", 0.0011, 0.8335, 0.0555], ["Ga", 0.0014, 0.335, 0.0558], ["N", 0.0, 0.5, 0.0695], ["N", 0.1667, 0.8333, 0.0695], ["N", 0.0, 0.0, 0.0695], ["N", 0.1667, 0.3333, 0.0695], ["N", 0.3333, 0.6667, 0.0695], ["N", 0.3333, 0.1667, 0.0695], ["N", 0.5, 0.5, 0.0695], ["N", 0.6667, 0.8333, 0.0695], ["N", 0.5, 0.0, 0.0695], ["N", 0.6667, 0.3333, 0.0695], ["N", 0.8333, 0.6667, 0.0695], ["N", 0.8333, 0.1667, 0.0695], ["Ga", 0.0, 0.5, 0.1115], ["Ga", 0.1667, 0.8333, 0.1115], ["Ga", 0.0, 0.0, 0.1115], ["Ga", 0.1667, 0.3333, 0.1115], ["Ga", 0.3333, 0.6667, 0.1115], ["Ga", 0.3333, 0.1667, 0.1115], ["Ga", 0.5, 0.5, 0.1115], ["Ga", 0.6667, 0.8333, 0.1115], ["Ga", 0.5, 0.0, 0.1115], ["Ga", 0.6667, 0.3333, 0.1115], ["Ga", 0.8333, 0.6667, 0.1115], ["Ga", 0.8333, 0.1667, 0.1115], ["N", 0.1667, 0.6667, 0.1252], ["N", 0.3333, 1.0, 0.1252], ["N", 0.1667, 0.1667, 0.1252], ["N", 0.3333, 0.5, 0.1252], ["N", 0.5, 0.8333, 0.1252], ["N", 0.5, 0.3333, 0.1252], ["N", 0.6667, 0.6667, 0.1252], ["N", 0.8333, 1.0, 0.1252], ["N", 0.6667, 0.1667, 0.1252], ["N", 0.8333, 0.5, 0.1252], ["N", 0.0, 0.8333, 0.1252], ["N", 1.0, 0.3333, 0.1252], ["Ga", 0.1667, 0.6667, 0.1673], ["Ga", 0.3333, 1.0, 0.1673], ["Ga", 0.1667, 0.1667, 0.1673], ["Ga", 0.3333, 0.5, 0.1673], ["Ga", 0.5, 0.8333, 0.1673], ["Ga", 0.5, 0.3333, 0.1673], ["Ga", 0.6667, 0.6667, 0.1673], ["Ga", 0.8333, 1.0, 0.1673], ["Ga", 0.6667, 0.1667, 0.1673], ["Ga", 0.8333, 0.5, 0.1673], ["Ga", 0.0, 0.8333, 0.1673], ["Ga", 1.0, 0.3333, 0.1673], ["N", 0.0, 0.5, 0.181], ["N", 0.1667, 0.8333, 0.181], ["N", 0.0, 0.0, 0.181], ["N", 0.1667, 0.3333, 0.181], ["N", 0.3333, 0.6667, 0.181], ["N", 0.3333, 0.1667, 0.181], ["N", 0.5, 0.5, 0.181], ["N", 0.6667, 0.8333, 0.181], ["N", 0.5, 0.0, 0.181], ["N", 0.6667, 0.3333, 0.181], ["N", 0.8333, 0.6667, 0.181], ["N", 0.8333, 0.1667, 0.181], ["Ga", 0.0, 0.5, 0.223], ["Ga", 0.1667, 0.8333, 0.223], ["Ga", 0.0, 0.0, 0.223], ["Ga", 0.1667, 0.3333, 0.223], ["Ga", 0.3333, 0.6667, 0.223], ["Ga", 0.3333, 0.1667, 0.223], ["Ga", 0.5, 0.5, 0.223], ["Ga", 0.6667, 0.8333, 0.223], ["Ga", 0.5, 0.0, 0.223], ["Ga", 0.6667, 0.3333, 0.223], ["Ga", 0.8333, 0.6667, 0.223], ["Ga", 0.8333, 0.1667, 0.223], ["N", 0.1667, 0.6667, 0.2368], ["N", 0.3333, 1.0, 0.2368], ["N", 0.1667, 0.1667, 0.2368], ["N", 0.3333, 0.5, 0.2368], ["N", 0.5, 0.8333, 0.2368], ["N", 0.5, 0.3333, 0.2368], ["N", 0.6667, 0.6667, 0.2368], ["N", 0.8333, 1.0, 0.2368], ["N", 0.6667, 0.1667, 0.2368], ["N", 0.8333, 0.5, 0.2368], ["N", 0.0, 0.8333, 0.2368], ["N", 1.0, 0.3333, 0.2368], ["H", 0.3333, 1.0, 0.2587], ["H", 0.1667, 0.1667, 0.2587], ["H", 0.3333, 0.5, 0.2587], ["H", 0.5, 0.8333, 0.2587], ["H", 0.6667, 0.6667, 0.2587], ["H", 0.6667, 0.1667, 0.2587], ["H", 0.8333, 0.5, 0.2587], ["H", 0.0, 0.8333, 0.2587], ["H", 1.0, 0.3333, 0.2587], ["O", 0.5206, 0.3393, 0.6912], ["O", 0.626, 0.1481, 0.6931], ["O", 0.2558, 0.8034, 0.76], ["Ge", 0.934, 0.5879, 0.6954], ["O", 0.0295, 0.9856, 0.9626], ["O", 0.9615, 0.4672, 0.9592], ["Hf", 0.1211, 0.6068, 0.7525], ["Ge", 0.0253, 0.2847, 0.9385], ["O", 0.8361, 0.2343, 0.6423], ["Ge", 0.5942, 0.8139, 0.7249], ["O", 0.4223, 0.4008, 0.758], ["O", 0.1809, 0.8121, 0.9592], ["Ge", 0.5033, 0.1526, 0.944], ["Ge", 0.7855, 0.3649, 0.7446], ["O", 0.3592, 0.6649, 0.9604], ["O", 0.0894, 0.6515, 0.7136], ["O", 0.0906, 0.6715, 0.9035], ["Ge", 0.9914, 0.9706, 0.927], ["Hf", 0.624, 0.0531, 0.7775], ["Hf", 0.1855, 0.5804, 0.8841], ["O", 0.6851, 0.7575, 0.701], ["O", 0.2718, 0.3392, 0.7062], ["O", 0.039, 0.8791, 0.7566], ["Ge", 0.7594, 0.2524, 0.8431], ["O", 0.6736, 0.3405, 0.8541], ["Ge", 0.2379, 0.4811, 0.8169], ["O", 0.1676, 0.3368, 0.7936], ["O", 0.3681, 0.1598, 0.9604], ["O", 0.6502, 0.3185, 0.6418], ["O", 0.4594, 0.3575, 0.849], ["O", 0.8239, 0.6885, 0.6414], ["Hf", 0.8328, 0.1172, 0.8865], ["O", 0.01, 0.3013, 0.6878], ["Ge", 0.6013, 0.8277, 0.8196], ["O", 0.1504, 0.8945, 0.6401], ["O", 0.8217, 0.8264, 0.9192], ["O", 0.5293, 0.9361, 0.7396], ["O", 0.4604, 0.6467, 0.7362], ["O", 0.3451, 0.9289, 0.6819], ["O", 0.3541, 0.746, 0.6378], ["O", 0.4251, 0.0652, 0.8494], ["O", 0.2157, 0.1503, 0.7523], ["O", 0.1453, 0.4229, 0.9139], ["O", 0.9093, 0.1739, 0.965], ["O", 0.5153, 0.0058, 0.9595], ["Hf", 0.4896, 0.8281, 0.9353], ["Hf", 0.0821, 0.1671, 0.6785], ["Ge", 0.2719, 0.2746, 0.7796], ["O", 0.2004, 0.8727, 0.8094], ["O", 0.9213, 0.4927, 0.765], ["O", 0.6387, 0.5873, 0.8695], ["Hf", 0.2394, 0.9671, 0.7698], ["O", 0.4196, 0.3901, 0.9098], ["Ge", 0.2814, 0.7779, 0.815], ["O", 0.6676, 0.2955, 0.9602], ["O", 0.6561, 0.8328, 0.9634], ["O", 0.289, 0.7622, 0.8538], ["O", 0.7358, 0.6439, 0.7545], ["O", 0.186, 0.4651, 0.8518], ["O", 0.1063, 0.4698, 0.6316], ["O", 0.3597, 0.8989, 0.9122], ["Ge", 0.4708, 0.749, 0.6624], ["Hf", 0.5698, 0.3791, 0.8881], ["O", 0.6914, 0.2248, 0.8086], ["O", 0.8654, 0.2778, 0.9184], ["Hf", 0.3572, 0.4974, 0.9315], ["O", 0.5295, 0.8666, 0.6922], ["O", 0.5682, 0.6785, 0.9195], ["O", 0.8966, 0.7233, 0.6978], ["O", 0.2311, 0.1056, 0.6889], ["Ge", 0.5065, 0.3402, 0.655], ["O", 0.7583, 0.2007, 0.7519], ["Hf", 0.8232, 0.8225, 0.6681], ["O", 0.3074, 0.1806, 0.8044], ["Hf", 0.3784, 0.2434, 0.7216], ["O", 0.4999, 0.4762, 0.6402], ["O", 0.9144, 0.2801, 0.8578], ["O", 0.8115, 0.423, 0.7092], ["O", 0.719, 0.9902, 0.8062], ["O", 0.9597, 0.0035, 0.6458], ["O", 0.9961, 0.1308, 0.9153], ["Ge", 0.5557, 0.533, 0.8332], ["O", 0.3763, 0.1672, 0.6411], ["O", 0.3884, 0.0688, 0.7304], ["O", 0.1646, 0.268, 0.6433], ["O", 0.3637, 0.5868, 0.6795], ["O", 0.4195, 0.5547, 0.8167], ["Hf", 0.8708, 0.832, 0.7344], ["O", 0.4565, 0.8343, 0.8028], ["Ge", 0.3241, 0.5171, 0.7144], ["Hf", 0.6862, 0.7858, 0.8819], ["O", 0.5294, 0.1882, 0.9079], ["O", 0.1892, 0.4869, 0.7377], ["O", 0.9422, 0.9824, 0.7006], ["O", 0.6355, 0.7972, 0.6445], ["O", 0.5208, 0.5344, 0.9622], ["O", 0.1903, 0.3502, 0.9601], ["O", 0.7364, 0.8965, 0.749], ["Ge", 0.4763, 0.9971, 0.7088], ["O", 0.6156, 0.3467, 0.751], ["O", 0.3617, 0.6643, 0.9048], ["O", 0.6749, 0.7199, 0.8233], ["O", 0.5566, 0.0194, 0.6389], ["O", 0.6021, 0.4509, 0.8041], ["O", 0.9449, 0.5222, 0.6617], ["Ge", 0.6634, 0.1712, 0.6567], ["O", 0.6655, 0.0923, 0.8629], ["O", 0.7505, 0.4665, 0.9126], ["O", 0.6367, 0.9429, 0.905], ["O", 0.809, 0.6625, 0.9626], ["O", 0.459, 0.0787, 0.7865], ["O", 0.1175, 0.9423, 0.91], ["Ge", 0.6094, 0.4888, 0.7668], ["Hf", 0.4946, 0.2175, 0.8208], ["Ge", 0.9916, 0.3914, 0.6599], ["O", 0.8472, 0.9626, 0.87], ["Ge", 0.1746, 0.8285, 0.9226], ["O", 0.551, 0.8186, 0.8565], ["Hf", 0.4631, 0.9431, 0.8725], ["Ge", 0.2697, 0.01, 0.6638], ["O", 0.1921, 0.6008, 0.801], ["Ge", 0.8186, 0.3951, 0.9357], ["Ge", 0.6865, 0.6984, 0.9479]]}, "structure_after_r2scan": {"lattice_angstrom": [[9.567, 5.524, 0.0], [-9.567, 5.524, 0.0], [0.0, 0.0, 46.583]], "sites_fractional": [["Ga", 0.01, 0.4998, 0.6003], ["Ga", 0.1641, 0.8401, 0.6028], ["Ga", 0.9983, 0.0025, 0.6061], ["Ga", 0.1638, 0.3353, 0.607], ["Ga", 0.33, 0.6713, 0.602], ["Ga", 0.332, 0.1648, 0.6002], ["Ga", 0.4983, 0.5007, 0.6008], ["Ga", 0.6593, 0.8279, 0.6032], ["Ga", 0.5025, 0.9979, 0.6007], ["Ga", 0.6682, 0.3356, 0.5996], ["Ga", 0.8336, 0.6703, 0.6031], ["Ga", 0.8323, 0.1701, 0.6008], ["N", 0.1658, 0.6747, 0.5882], ["N", 0.3361, 0.9998, 0.5884], ["N", 0.165, 0.1649, 0.5895], ["N", 0.329, 0.5008, 0.59], ["N", 0.5014, 0.8332, 0.587], ["N", 0.4998, 0.3331, 0.5877], ["N", 0.6648, 0.6661, 0.5881], ["N", 0.8281, 0.9987, 0.5906], ["N", 0.6673, 0.1698, 0.5873], ["N", 0.8386, 0.5025, 0.59], ["N", 0.9974, 0.8378, 0.5887], ["N", 0.9988, 0.3267, 0.5868], ["Ga", 0.1671, 0.6688, 0.5465], ["Ga", 0.3334, 0.9994, 0.5465], ["Ga", 0.1649, 0.1661, 0.5476], ["Ga", 0.3314, 0.4993, 0.5475], ["Ga", 0.5008, 0.8331, 0.5461], ["Ga", 0.4995, 0.3332, 0.5459], ["Ga", 0.6667, 0.6672, 0.5466], ["Ga", 0.8329, 0.9993, 0.5477], ["Ga", 0.6671, 0.1668, 0.5458], ["Ga", 0.8348, 0.5015, 0.5469], ["Ga", 0.9997, 0.8348, 0.5472], ["Ga", 0.0006, 0.3318, 0.546], ["N", 0.0, 0.5, 0.5328], ["N", 0.1667, 0.8333, 0.5328], ["N", 0.0, 0.0, 0.5328], ["N", 0.1667, 0.3333, 0.5328], ["N", 0.3333, 0.6667, 0.5328], ["N", 0.3333, 0.1667, 0.5328], ["N", 0.5, 0.5, 0.5328], ["N", 0.6667, 0.8333, 0.5328], ["N", 0.5, 0.0, 0.5328], ["N", 0.6667, 0.3333, 0.5328], ["N", 0.8333, 0.6667, 0.5328], ["N", 0.8333, 0.1667, 0.5328], ["Ga", 0.0, 0.5, 0.4908], ["Ga", 0.1667, 0.8333, 0.4908], ["Ga", 0.0, 0.0, 0.4908], ["Ga", 0.1667, 0.3333, 0.4908], ["Ga", 0.3333, 0.6667, 0.4908], ["Ga", 0.3333, 0.1667, 0.4908], ["Ga", 0.5, 0.5, 0.4908], ["Ga", 0.6667, 0.8333, 0.4908], ["Ga", 0.5, 0.0, 0.4908], ["Ga", 0.6667, 0.3333, 0.4908], ["Ga", 0.8333, 0.6667, 0.4908], ["Ga", 0.8333, 0.1667, 0.4908], ["N", 0.1667, 0.6667, 0.4771], ["N", 0.3333, 1.0, 0.4771], ["N", 0.1667, 0.1667, 0.4771], ["N", 0.3333, 0.5, 0.4771], ["N", 0.5, 0.8333, 0.4771], ["N", 0.5, 0.3333, 0.4771], ["N", 0.6667, 0.6667, 0.4771], ["N", 0.8333, 1.0, 0.4771], ["N", 0.6667, 0.1667, 0.4771], ["N", 0.8333, 0.5, 0.4771], ["N", 0.0, 0.8333, 0.4771], ["N", 1.0, 0.3333, 0.4771], ["Ga", 0.1667, 0.6667, 0.4351], ["Ga", 0.3333, 1.0, 0.4351], ["Ga", 0.1667, 0.1667, 0.4351], ["Ga", 0.3333, 0.5, 0.4351], ["Ga", 0.5, 0.8333, 0.4351], ["Ga", 0.5, 0.3333, 0.4351], ["Ga", 0.6667, 0.6667, 0.4351], ["Ga", 0.8333, 1.0, 0.4351], ["Ga", 0.6667, 0.1667, 0.4351], ["Ga", 0.8333, 0.5, 0.4351], ["Ga", 0.0, 0.8333, 0.4351], ["Ga", 1.0, 0.3333, 0.4351], ["N", 0.0, 0.5, 0.4213], ["N", 0.1667, 0.8333, 0.4213], ["N", 0.0, 0.0, 0.4213], ["N", 0.1667, 0.3333, 0.4213], ["N", 0.3333, 0.6667, 0.4213], ["N", 0.3333, 0.1667, 0.4213], ["N", 0.5, 0.5, 0.4213], ["N", 0.6667, 0.8333, 0.4213], ["N", 0.5, 0.0, 0.4213], ["N", 0.6667, 0.3333, 0.4213], ["N", 0.8333, 0.6667, 0.4213], ["N", 0.8333, 0.1667, 0.4213], ["Ga", 0.0, 0.5, 0.3793], ["Ga", 0.1667, 0.8333, 0.3793], ["Ga", 0.0, 0.0, 0.3793], ["Ga", 0.1667, 0.3333, 0.3793], ["Ga", 0.3333, 0.6667, 0.3793], ["Ga", 0.3333, 0.1667, 0.3793], ["Ga", 0.5, 0.5, 0.3793], ["Ga", 0.6667, 0.8333, 0.3793], ["Ga", 0.5, 0.0, 0.3793], ["Ga", 0.6667, 0.3333, 0.3793], ["Ga", 0.8333, 0.6667, 0.3793], ["Ga", 0.8333, 0.1667, 0.3793], ["N", 0.1667, 0.6667, 0.3656], ["N", 0.3333, 1.0, 0.3656], ["N", 0.1667, 0.1667, 0.3656], ["N", 0.3333, 0.5, 0.3656], ["N", 0.5, 0.8333, 0.3656], ["N", 0.5, 0.3333, 0.3656], ["N", 0.6667, 0.6667, 0.3656], ["N", 0.8333, 1.0, 0.3656], ["N", 0.6667, 0.1667, 0.3656], ["N", 0.8333, 0.5, 0.3656], ["N", 0.0, 0.8333, 0.3656], ["N", 1.0, 0.3333, 0.3656], ["H", 0.3333, 1.0, 0.3437], ["H", 0.1667, 0.1667, 0.3437], ["H", 0.3333, 0.5, 0.3437], ["H", 0.5, 0.8333, 0.3437], ["H", 0.6667, 0.6667, 0.3437], ["H", 0.6667, 0.1667, 0.3437], ["H", 0.8333, 0.5, 0.3437], ["H", 0.0, 0.8333, 0.3437], ["H", 1.0, 0.3333, 0.3437], ["Ga", 0.9963, 0.4988, 0.9986], ["Ga", 0.1652, 0.8319, 0.9985], ["Ga", 0.9996, 0.9989, 0.0001], ["Ga", 0.1682, 0.3333, 0.0002], ["Ga", 0.3329, 0.6634, 0.9999], ["Ga", 0.3345, 0.1646, 0.9991], ["Ga", 0.5033, 0.5033, 0.0009], ["Ga", 0.6664, 0.8364, 0.003], ["Ga", 0.5011, 0.9997, 0.0013], ["Ga", 0.6677, 0.3315, 0.001], ["Ga", 0.8321, 0.6686, 0.0009], ["Ga", 0.8427, 0.17, 0.0006], ["N", 0.165, 0.6638, 0.0125], ["N", 0.3329, 0.9977, 0.0135], ["N", 0.1693, 0.1666, 0.0131], ["N", 0.3345, 0.4989, 0.0141], ["N", 0.4971, 0.833, 0.0144], ["N", 0.5017, 0.3335, 0.0132], ["N", 0.6671, 0.6694, 0.0154], ["N", 0.8355, 0.0006, 0.0147], ["N", 0.6708, 0.1659, 0.0136], ["N", 0.8317, 0.4998, 0.0134], ["N", 0.0014, 0.8322, 0.0139], ["N", 0.0053, 0.3393, 0.0143], ["Ga", 0.1661, 0.6661, 0.0548], ["Ga", 0.3325, 0.9993, 0.0554], ["Ga", 0.1673, 0.1669, 0.0553], ["Ga", 0.3332, 0.4998, 0.0557], ["Ga", 0.499, 0.8331, 0.0562], ["Ga", 0.4999, 0.3333, 0.0555], ["Ga", 0.6668, 0.6668, 0.0565], ["Ga", 0.8343, 0.0004, 0.0562], ["Ga", 0.6676, 0.1664, 0.0558], ["Ga", 0.8336, 0.5002, 0.0556], ["Ga", 0.0006, 0.8333, 0.0555], ["Ga", 0.0013, 0.3349, 0.0557], ["N", 0.0, 0.5, 0.0695], ["N", 0.1667, 0.8333, 0.0695], ["N", 0.0, 0.0, 0.0695], ["N", 0.1667, 0.3333, 0.0695], ["N", 0.3333, 0.6667, 0.0695], ["N", 0.3333, 0.1667, 0.0695], ["N", 0.5, 0.5, 0.0695], ["N", 0.6667, 0.8333, 0.0695], ["N", 0.5, 0.0, 0.0695], ["N", 0.6667, 0.3333, 0.0695], ["N", 0.8333, 0.6667, 0.0695], ["N", 0.8333, 0.1667, 0.0695], ["Ga", 0.0, 0.5, 0.1115], ["Ga", 0.1667, 0.8333, 0.1115], ["Ga", 0.0, 0.0, 0.1115], ["Ga", 0.1667, 0.3333, 0.1115], ["Ga", 0.3333, 0.6667, 0.1115], ["Ga", 0.3333, 0.1667, 0.1115], ["Ga", 0.5, 0.5, 0.1115], ["Ga", 0.6667, 0.8333, 0.1115], ["Ga", 0.5, 0.0, 0.1115], ["Ga", 0.6667, 0.3333, 0.1115], ["Ga", 0.8333, 0.6667, 0.1115], ["Ga", 0.8333, 0.1667, 0.1115], ["N", 0.1667, 0.6667, 0.1252], ["N", 0.3333, 1.0, 0.1252], ["N", 0.1667, 0.1667, 0.1252], ["N", 0.3333, 0.5, 0.1252], ["N", 0.5, 0.8333, 0.1252], ["N", 0.5, 0.3333, 0.1252], ["N", 0.6667, 0.6667, 0.1252], ["N", 0.8333, 1.0, 0.1252], ["N", 0.6667, 0.1667, 0.1252], ["N", 0.8333, 0.5, 0.1252], ["N", 0.0, 0.8333, 0.1252], ["N", 1.0, 0.3333, 0.1252], ["Ga", 0.1667, 0.6667, 0.1673], ["Ga", 0.3333, 1.0, 0.1673], ["Ga", 0.1667, 0.1667, 0.1673], ["Ga", 0.3333, 0.5, 0.1673], ["Ga", 0.5, 0.8333, 0.1673], ["Ga", 0.5, 0.3333, 0.1673], ["Ga", 0.6667, 0.6667, 0.1673], ["Ga", 0.8333, 1.0, 0.1673], ["Ga", 0.6667, 0.1667, 0.1673], ["Ga", 0.8333, 0.5, 0.1673], ["Ga", 0.0, 0.8333, 0.1673], ["Ga", 1.0, 0.3333, 0.1673], ["N", 0.0, 0.5, 0.181], ["N", 0.1667, 0.8333, 0.181], ["N", 0.0, 0.0, 0.181], ["N", 0.1667, 0.3333, 0.181], ["N", 0.3333, 0.6667, 0.181], ["N", 0.3333, 0.1667, 0.181], ["N", 0.5, 0.5, 0.181], ["N", 0.6667, 0.8333, 0.181], ["N", 0.5, 0.0, 0.181], ["N", 0.6667, 0.3333, 0.181], ["N", 0.8333, 0.6667, 0.181], ["N", 0.8333, 0.1667, 0.181], ["Ga", 0.0, 0.5, 0.223], ["Ga", 0.1667, 0.8333, 0.223], ["Ga", 0.0, 0.0, 0.223], ["Ga", 0.1667, 0.3333, 0.223], ["Ga", 0.3333, 0.6667, 0.223], ["Ga", 0.3333, 0.1667, 0.223], ["Ga", 0.5, 0.5, 0.223], ["Ga", 0.6667, 0.8333, 0.223], ["Ga", 0.5, 0.0, 0.223], ["Ga", 0.6667, 0.3333, 0.223], ["Ga", 0.8333, 0.6667, 0.223], ["Ga", 0.8333, 0.1667, 0.223], ["N", 0.1667, 0.6667, 0.2368], ["N", 0.3333, 1.0, 0.2368], ["N", 0.1667, 0.1667, 0.2368], ["N", 0.3333, 0.5, 0.2368], ["N", 0.5, 0.8333, 0.2368], ["N", 0.5, 0.3333, 0.2368], ["N", 0.6667, 0.6667, 0.2368], ["N", 0.8333, 1.0, 0.2368], ["N", 0.6667, 0.1667, 0.2368], ["N", 0.8333, 0.5, 0.2368], ["N", 0.0, 0.8333, 0.2368], ["N", 1.0, 0.3333, 0.2368], ["H", 0.3333, 1.0, 0.2587], ["H", 0.1667, 0.1667, 0.2587], ["H", 0.3333, 0.5, 0.2587], ["H", 0.5, 0.8333, 0.2587], ["H", 0.6667, 0.6667, 0.2587], ["H", 0.6667, 0.1667, 0.2587], ["H", 0.8333, 0.5, 0.2587], ["H", 0.0, 0.8333, 0.2587], ["H", 1.0, 0.3333, 0.2587], ["O", 0.516, 0.3404, 0.6912], ["O", 0.6209, 0.149, 0.6929], ["O", 0.246, 0.8066, 0.7564], ["Ge", 0.9224, 0.5857, 0.6949], ["O", 0.0227, 0.9891, 0.9622], ["O", 0.9587, 0.4678, 0.9591], ["Hf", 0.1121, 0.6081, 0.752], ["Ge", 0.0189, 0.2833, 0.9384], ["O", 0.8336, 0.2349, 0.6423], ["Ge", 0.5897, 0.8185, 0.7247], ["O", 0.4122, 0.4092, 0.7592], ["O", 0.1689, 0.8081, 0.96], ["Ge", 0.4995, 0.1497, 0.9441], ["Ge", 0.7712, 0.3696, 0.7442], ["O", 0.3564, 0.6649, 0.9606], ["O", 0.078, 0.6432, 0.7125], ["O", 0.0795, 0.6675, 0.9049], ["Ge", 0.9841, 0.9705, 0.9267], ["Hf", 0.6096, 0.0567, 0.7776], ["Hf", 0.1772, 0.5812, 0.8852], ["O", 0.6801, 0.7613, 0.7007], ["O", 0.2721, 0.3445, 0.707], ["O", 0.031, 0.8822, 0.7557], ["Ge", 0.7493, 0.2537, 0.8429], ["O", 0.6629, 0.3411, 0.8541], ["Ge", 0.2283, 0.4858, 0.8168], ["O", 0.1561, 0.3433, 0.7931], ["O", 0.3653, 0.1593, 0.9603], ["O", 0.6456, 0.3174, 0.6416], ["O", 0.4494, 0.3603, 0.8502], ["O", 0.8237, 0.6937, 0.6408], ["Hf", 0.824, 0.1176, 0.8865], ["O", 0.0089, 0.3053, 0.688], ["Ge", 0.587, 0.8356, 0.8215], ["O", 0.1479, 0.9003, 0.6395], ["O", 0.8149, 0.8266, 0.9183], ["O", 0.522, 0.9381, 0.7397], ["O", 0.4581, 0.6517, 0.7363], ["O", 0.3395, 0.9303, 0.6817], ["O", 0.3511, 0.7466, 0.6377], ["O", 0.4113, 0.0678, 0.8494], ["O", 0.2151, 0.1544, 0.753], ["O", 0.1404, 0.4215, 0.9138], ["O", 0.8968, 0.1736, 0.9639], ["O", 0.5114, 0.0041, 0.9598], ["Hf", 0.4864, 0.8271, 0.9353], ["Hf", 0.0792, 0.1692, 0.6786], ["Ge", 0.2613, 0.2794, 0.78], ["O", 0.1873, 0.8713, 0.8078], ["O", 0.9101, 0.4967, 0.7639], ["O", 0.6326, 0.585, 0.8709], ["Hf", 0.2299, 0.9655, 0.7684], ["O", 0.4112, 0.3865, 0.9104], ["Ge", 0.2678, 0.7804, 0.8173], ["O", 0.6636, 0.2942, 0.9599], ["O", 0.6536, 0.8324, 0.9632], ["O", 0.2746, 0.7684, 0.8556], ["O", 0.7276, 0.6505, 0.7555], ["O", 0.1745, 0.4712, 0.8516], ["O", 0.1033, 0.4726, 0.6319], ["O", 0.3488, 0.8954, 0.9136], ["Ge", 0.4672, 0.7508, 0.6626], ["Hf", 0.5618, 0.3778, 0.8887], ["O", 0.679, 0.2267, 0.8086], ["O", 0.8621, 0.2821, 0.9176], ["Hf", 0.3515, 0.4971, 0.9316], ["O", 0.5255, 0.8703, 0.692], ["O", 0.5616, 0.6788, 0.9191], ["O", 0.8885, 0.7231, 0.6976], ["O", 0.2284, 0.1105, 0.6892], ["Ge", 0.5028, 0.3407, 0.6551], ["O", 0.7397, 0.2044, 0.7516], ["Hf", 0.8188, 0.8248, 0.6678], ["O", 0.3016, 0.1982, 0.8064], ["Hf", 0.3817, 0.2532, 0.7229], ["O", 0.5002, 0.4783, 0.6399], ["O", 0.9044, 0.2782, 0.857], ["O", 0.7952, 0.423, 0.7084], ["O", 0.7056, 0.9907, 0.8057], ["O", 0.957, 0.0062, 0.6454], ["O", 0.9893, 0.1304, 0.9148], ["Ge", 0.5448, 0.5349, 0.835], ["O", 0.3735, 0.1683, 0.6412], ["O", 0.3869, 0.0751, 0.7299], ["O", 0.1621, 0.2699, 0.6433], ["O", 0.3609, 0.5891, 0.6798], ["O", 0.4106, 0.5578, 0.8173], ["Hf", 0.8631, 0.8352, 0.7339], ["O", 0.4425, 0.8406, 0.8045], ["Ge", 0.3214, 0.5215, 0.7149], ["Hf", 0.6774, 0.7869, 0.8806], ["O", 0.5208, 0.1788, 0.9075], ["O", 0.1855, 0.4924, 0.7378], ["O", 0.9384, 0.9842, 0.7], ["O", 0.6315, 0.7983, 0.6442], ["O", 0.518, 0.5346, 0.9619], ["O", 0.1833, 0.3485, 0.96], ["O", 0.7338, 0.9045, 0.7481], ["Ge", 0.4706, 0.9991, 0.7087], ["O", 0.6021, 0.3561, 0.7506], ["O", 0.3551, 0.6627, 0.9049], ["O", 0.6612, 0.7289, 0.8291], ["O", 0.5553, 0.0196, 0.6387], ["O", 0.5971, 0.4619, 0.8052], ["O", 0.9342, 0.5186, 0.6613], ["Ge", 0.6603, 0.1714, 0.6567], ["O", 0.6552, 0.0954, 0.8631], ["O", 0.7424, 0.4647, 0.9129], ["O", 0.6327, 0.9483, 0.9056], ["O", 0.8067, 0.6644, 0.962], ["O", 0.4458, 0.0847, 0.7864], ["O", 0.1098, 0.9401, 0.9102], ["Ge", 0.5982, 0.4978, 0.768], ["Hf", 0.483, 0.2214, 0.8213], ["Ge", 0.9885, 0.3935, 0.6601], ["O", 0.8366, 0.9643, 0.8691], ["Ge", 0.1645, 0.8258, 0.9236], ["O", 0.5351, 0.8257, 0.8582], ["Hf", 0.4534, 0.955, 0.8742], ["Ge", 0.264, 0.0129, 0.6643], ["O", 0.1839, 0.6071, 0.8011], ["Ge", 0.8155, 0.3968, 0.9358], ["Ge", 0.6828, 0.6986, 0.9472]]}, "definitions": "The barrier for holes is the channel's valence edge less the insulator's, and that for electrons is the insulator's conduction edge less the channel's. By our own rule, the glass's valence edge passes over one filled level for every 20 anions, which in oxides usually puts it 0.2 to 0.7 eV under the highest, and with nitrogen can put it further. Its conduction edge passes over up to as many empty levels that are spread over fewer than ten atoms.", "run_times": ["r²SCAN and HSE06 on the channel's crystal (4 atoms): 11 s on 16 vCPUs (Intel Xeon).", "melt, quench and vibrations of the glass with PET-MAD, 6 runs (105 atoms): 1,406 to 3,034 s each on 4 vCPUs (AMD EPYC).", "r²SCAN relaxation of the glass in the DFT code, 6 runs (105 atoms): 197 to 761 s each on 16 vCPUs (Intel Xeon).", "levels of the glass in the DFT code, once with HSE06 and twice with dielectric-dependent PBE0, 6 runs (105 atoms): 681 to 1,047 s each on 16 vCPUs (Intel Xeon).", "melt and quench of the insulator on the channel with PET-MAD, 10 runs (291 atoms): 1,148 to 2,631 s each on 16 vCPUs (AMD EPYC).", "r²SCAN relaxation of the stack in the DFT code, 10 runs (381 atoms): 416 to 1,495 s each on 16 vCPUs (Intel Xeon)."]}